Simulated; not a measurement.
{"formula": "Sr2MgIrO6", "space_group": "Fm-3m", "property": "shifts of the vibrations at Γ with pressure", "method": {"name": "harmonic modes at Γ, from force constants by displacements in r²SCAN, in cells with 1% less and more volume, with the shape and atoms relaxed, in the same magnetic order", "program": "The DFT code, with our own scripts for the modes and their slopes", "known_error": "We haven't tested a magnet's slopes against measurement, but in 14 insulators without moments, half of 62 measured slopes, all under 10 cm⁻¹ per GPa, were met within 0.4."}, "notes": ["A Grüneisen parameter is −d ln ν/d ln V, and a slope is that times the frequency over the bulk modulus, both at zero pressure and 0 K.", "A line whose frequency is imaginary or zero is given no shift.", "In our tests, two codes' Grüneisen parameters differed by up to 0.15 for lines above 170 cm⁻¹, and mostly by up to 0.4 for those from 90 to 150, and none under 90 was compared. For a line near 90 cm⁻¹ that pressure softens fast, they were −5.9 and −4.4.", "Polar modes are taken at their transverse frequencies.", "The magnetic order lowers the symmetry, and so splits some lines. Their means are given.", "A negative frequency is an imaginary one.", "The values leave out spin–orbit coupling.", "The remaining notes are on the crystal's structure and ground state.", "The magnetic orders were compared without spin–orbit coupling, which is strong on Ir, and can change which is lowest.", "r²SCAN can choose the wrong magnetic order, or give one to a crystal that really has none."], "caution": "Some of these results are doubtful; see the notes after them.", "values": {"highest_mode_slope_cm-1_per_GPa": null, "highest_mode_gruneisen_parameter": null, "least_gruneisen_parameter_of_modes_from_50_cm-1": null, "modes": [{"frequency_cm-1": -102, "symmetry": "T1g", "allowed_in": "neither Raman nor infrared", "gruneisen_parameter": null, "slope_cm-1_per_GPa": null, "kinetic_energy_and_motion": "O 100%"}, {"frequency_cm-1": 117, "symmetry": "T1u", "allowed_in": "infrared", "gruneisen_parameter": null, "slope_cm-1_per_GPa": null, "kinetic_energy_and_motion": "Sr 63%, Ir 22%"}, {"frequency_cm-1": 124, "symmetry": "T2g", "allowed_in": "Raman", "gruneisen_parameter": null, "slope_cm-1_per_GPa": null, "kinetic_energy_and_motion": "Sr 99%"}, {"frequency_cm-1": 262, "symmetry": "T2u", "allowed_in": "neither Raman nor infrared", "gruneisen_parameter": null, "slope_cm-1_per_GPa": null, "kinetic_energy_and_motion": "O 100%"}, {"frequency_cm-1": 325, "symmetry": "T1u", "allowed_in": "infrared", "gruneisen_parameter": null, "slope_cm-1_per_GPa": null, "kinetic_energy_and_motion": "O 65%, Mg 20%"}, {"frequency_cm-1": 370, "symmetry": "T1u", "allowed_in": "infrared", "gruneisen_parameter": null, "slope_cm-1_per_GPa": null, "kinetic_energy_and_motion": "Mg 74%, Ir 18%; stretches Mg–O"}, {"frequency_cm-1": 396, "symmetry": "T2g", "allowed_in": "Raman", "gruneisen_parameter": null, "slope_cm-1_per_GPa": null, "kinetic_energy_and_motion": "O 99%"}, {"frequency_cm-1": 612, "symmetry": "Eg", "allowed_in": "Raman", "gruneisen_parameter": null, "slope_cm-1_per_GPa": null, "kinetic_energy_and_motion": "O 100%; stretches Ir–O and Mg–O"}, {"frequency_cm-1": 678, "symmetry": "T1u", "allowed_in": "infrared", "gruneisen_parameter": null, "slope_cm-1_per_GPa": null, "kinetic_energy_and_motion": "O 93%; stretches Ir–O and Mg–O"}, {"frequency_cm-1": 812, "symmetry": "A1g", "allowed_in": "Raman", "gruneisen_parameter": null, "slope_cm-1_per_GPa": null, "kinetic_energy_and_motion": "O 100%; stretches Ir–O and Mg–O"}], "bulk_modulus_GPa": 143}, "structure": {"cell": {"a": 7.882}, "sites": [["Sr", "8c", 0.25, 0.25, 0.25], ["Mg", "4a", 0, 0, 0], ["Ir", "4b", 0.5, 0.5, 0.5], ["O", "24e", 0.2569, 0, 0]], "relaxed_in": "r²SCAN", "starting_structure": "a calculated one from the Materials Project"}, "ground_state": {"method": "r²SCAN", "program": "dft", "energy_above_hull_meV_per_atom": 0, "magnetic_order": "antiferromagnetic"}, "notes_on_the_results": {"notes": ["An imaginary frequency means that in r²SCAN the crystal would distort along that vibration. Moving the atoms along the vibration at 102i cm⁻¹ would lower the space group to I4/m, R-3 or C2/m, or further, depending on how its components are combined.", "No shift counts as a value, since the structure is unstable as calculated.", "Its harmonic spectrum, by frozen waves, has a mode of 105i cm⁻¹ at Γ, so the crystal may distort at 0 K, and all of this is for the undistorted structure.", "The remaining notes are on the crystal's structure and ground state.", "Without a U, the gap in r²SCAN of a compound with moments on an open d shell can be several times too narrow."]}, "run_times": {"this_property": ["r²SCAN relaxation in a fixed cell, 5 runs (20 atoms, 150 k-points, spin-polarised): from 11 s (2 steps) to 15 s (3 steps) on 16 vCPUs (AMD EPYC), summing to 63 s.", "r²SCAN finite-difference Γ-point phonons with their ground state, 3 runs (20 atoms, 150 k-points, spin-polarised): 2.5 to 2.6 min each on 16 vCPUs (AMD EPYC), summing to 7.7 min.", "Together these used 2.3 vCPU-hours."]}}